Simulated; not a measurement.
{"formula": "CdGeAs2", "space_group": "I-42d", "property": "the thermal expansion, the Grüneisen parameter, and the volume and bulk modulus when warm", "method": {"name": "quasi-harmonic phonons, starting from the crystal as relaxed in r²SCAN+rVV10", "program": "The DFT code; the learned potential PET-OMAD; the learned potential PET-MAD; the learned potential PET-OMat", "settings": {"functional": "PBEsol", "axes": false}, "run_in": "PBEsol", "by_quantity": ["bulk modulus: PBEsol, Reuss's bound at 300 K, on the crystal relaxed again in that", "Grüneisen parameter: PBEsol, quasi-harmonic to first order, at 300 K, on the crystal relaxed again in that", "heat capacity: PBEsol, quasi-harmonic to first order, at constant pressure, with the electrons' part, if any, at 300 K, on the crystal relaxed again in that", "linear thermal expansion: PBEsol, quasi-harmonic to first order, at 300 K, on the crystal relaxed again in that; a mean over directions", "mean linear thermal expansion: PBEsol, quasi-harmonic to first order, on the crystal relaxed again in that; a mean over directions"], "in_general": "Phonons at a few wavevectors are calculated with the crystal pulled and pushed, after relaxing it in the chosen functional. Grüneisen's relation gives the expansion, at the volume of 0 K. Further anharmonicity and magnetic disorder are left out. For 50 simple crystals at 300 K, PBEsol and r²SCAN were typically 5–10% off measurement, and one time in ten a quarter off (Adachi, 2009; Corruccini and Gniewek, 1961; others). The DFT code gives the forces and stresses. Our own scripts take the compliance and the phonons by finite differences, and sum over the modes. Learned potentials, on structures that they relaxed, usually guide the choice of wavevectors and swelling.", "caveats": ["Learned potentials only chose its wavevectors and screened its stability.", "This first-order formula was chosen here over the full quasi-harmonic one because it matched measured expansions better, and this crystal may have been among those compared."]}, "values": {"mean_linear_thermal_expansion_at_300_K_by_PBEsol_in_10⁻⁶/K": 6.0, "mean_linear_thermal_expansion_from_300_to_1000_K_by_PBEsol_in_10⁻⁶/K": 6.5, "mean_Grüneisen_parameter_at_300_K_by_PBEsol": 0.69, "thermal_pressure_coefficient_at_300_K_by_PBEsol_in_MPa/K": 1.08, "Reuss_bulk_modulus_at_300_K_by_PBEsol_in_GPa": "59.1 (and 60.7 at 0 K without vibrations)", "heat_capacity_at_constant_pressure_at_300_K_by_PBEsol_in_J/(K·mol_of_atoms)": 23.7, "volume_at_300_K_with_vibrations_by_PBEsol_in_Å³_per_atom": "25.14 (and 24.97 without them)", "mean_linear_thermal_expansion_at_300_K_in_the_full_quasi-harmonic_approximation_by_PBEsol_in_10⁻⁶/K": 6.2, "share_of_the_positive_part_of_the_expansion_at_300_K_that_modes_with_a_negative_Grüneisen_parameter_cancel_by_PBEsol_in_%": 23}, "structure": {"cell": {"a": 5.956, "c": 11.243}, "sites": [["Cd", "4a", 0, 0, 0], ["Ge", "4b", 0, 0, 0.5], ["As", "8d", 0.2784, 0.25, 0.125]], "relaxed_in": "r²SCAN+rVV10", "starting_structure": "a calculated one from the Materials Project"}, "notes_on_the_results": {"notes": ["Thermal expansion, quasi-harmonic to first order, in the DFT code with PBEsol, after relaxing the crystal again in that method, to 24.97 Å³ per atom. The phonons are frozen waves at 3 special wavevectors, in supercells of up to 32 atoms, with the crystal pulled and pushed by up to 0.8%. As a check, another set that samples the zone more coarsely (3 special wavevectors, in supercells of up to 32 atoms) gives a mean coefficient of 5.9 × 10⁻⁶/K and a mean Grüneisen parameter of 0.67. Both sets were chosen by the learned potentials PET-OMAD and PET-MAD, which give 6.1 and 5.0 × 10⁻⁶/K for the mean coefficient, on structures that the potentials relaxed and DFT didn't.", "At 300 K the mean linear coefficient is 6.0 × 10⁻⁶/K. The mean coefficient is 2.6 at 100 K, 5.3 at 200 K, 6.3 at 400 K, 6.5 at 500 K, 6.6 at 700 K, 6.7 at 1000 K and 6.7 at 1300 K, and averages 6.5 from 300 to 1000 K. The modes and the stiffness are kept as at 0 K, so a real crystal's coefficient usually rises further when hot.", "At 300 K the coefficient is the mean Grüneisen parameter, 0.69, times the heat capacity, 1.56 J/(K cm³), over three times the bulk modulus, 59.8 GPa by Reuss's bound, all at the volume that zero-point motion gives at 0 K. The first two multiply to the thermal pressure coefficient, by which the pressure rises at fixed volume: 1.08 MPa/K. The full quasi-harmonic approximation, which lets the crystal soften as it swells and here, as a simplification, takes each frequency as a straight line in the strain, gives 6.2 × 10⁻⁶/K, which is no surer.", "The lowest third of the modes, at 57 cm⁻¹ on average and with 45% of their kinetic energy on Cd, have a Grüneisen parameter of −0.56, and add −1.7 × 10⁻⁶/K to the mean coefficient. For the middle third (164 cm⁻¹, 58% on As) those are 1.29 and 3.7, and for the highest (242 cm⁻¹, 56% on As) 1.45 and 4.0. In the coarser set of wavevectors the parameters differ from these by up to 0.08, and the frequencies by up to 1%.", "Modes with a negative Grüneisen parameter, which stiffen as the crystal swells, take 1.8 × 10⁻⁶/K from the mean coefficient, which is 23% of what the rest adds. In the coarser set that share is 26%. They lie at 50 cm⁻¹ on average, with 54% of their kinetic energy on Cd.", "Zero-point motion changes the static crystal's volume by +0.36%, and warming to 300 K by a further +0.31%, which makes 25.14 Å³ per atom. That takes the bulk modulus from the static crystal's 60.7 GPa to 59.1. The heat capacity at 300 K is 23.6 J/(K·mol of atoms) at constant volume, and 23.7 at constant pressure.", "The calculated modes' frequencies follow, in cm⁻¹ at the volume of 0 K, with each one's Grüneisen parameter under an even pressure in brackets. At q = (1/4, 0, 1/4), which stands for 25.0% of the zone: 29 (−0.38), 37 (−0.26), 46 (−1.85), 50 (−1.28), 59 (0.66), 69 (−0.23), 71 (0.30), 85 (−0.14), 86 (−0.15), 142 (1.35), 150 (1.37), 166 (1.13), 179 (1.36), 188 (1.48), 195 (1.36), 198 (1.49), 202 (1.41), 202 (1.48), 242 (1.54), 247 (1.50), 249 (1.50), 254 (1.56), 261 (1.41), 265 (1.32). At q = (1/4, 0, 3/4), which stands for 25.0% of the zone: 40 (−0.94), 44 (−1.08), 47 (−1.33), 55 (−0.95), 58 (−0.18), 64 (−0.57), 74 (−0.51), 75 (−0.38), 102 (1.01), 136 (1.10), 147 (1.45), 158 (1.52), 179 (1.44), 187 (1.55), 195 (1.35), 200 (1.49), 204 (1.38), 209 (1.44), 245 (1.50), 250 (1.46), 254 (1.52), 255 (1.48), 260 (1.34), 262 (1.33). At q = (1/2, 1/4, 1/4), which stands for 50.0% of the zone: 42 (−1.43), 45 (−1.06), 48 (−0.82), 54 (−0.40), 59 (−0.20), 64 (−0.35), 74 (−0.07), 83 (−0.06), 117 (1.18), 134 (1.21), 147 (1.12), 156 (1.05), 178 (1.49), 188 (1.49), 194 (1.47), 198 (1.46), 204 (1.45), 208 (1.50), 244 (1.49), 247 (1.49), 253 (1.44), 256 (1.51), 259 (1.45), 262 (1.34). Here q is in the reciprocal axes of the conventional cell.", "In DFT the crystal is stable at the wavevectors that were calculated, near the volume that zero-point motion gives it, and hasn't been tested elsewhere. The electrons are smeared by 0.25 eV, which can hide an instability that comes from states near the Fermi level. The crystal is stable throughout the zone in the learned potentials PET-OMAD, PET-MAD and PET-OMat, on structures that the potentials relaxed and DFT didn't. Left out are defects, melting and other changes of phase, and any anharmonicity beyond the modes' shift with strain."]}, "run_times": {"this_calculation": ["PBEsol single point, 13 runs (8 atoms): from 8 s (75 k-points) to 24 s (432 k-points) on 4 vCPUs, summing to 3.6 min.", "PBEsol single point, 126 runs (32 atoms): from 21 s (32 k-points) to 1.9 min (50 k-points) on 16 vCPUs, summing to 87 min.", "PBEsol relaxation (8 atoms, 5×5×5 k-mesh, 4 steps): 41 s on 4 vCPUs (Intel Xeon).", "The learned potential PET-OMAD, relaxation, and quasi-harmonic phonons in supercells (8-atom unit cell): 45 s on 4 vCPUs (AMD EPYC).", "The learned potential PET-MAD, relaxation, and quasi-harmonic phonons in supercells (8-atom unit cell): 67 s on 4 vCPUs (AMD EPYC).", "The learned potential PET-OMat, relaxation, and quasi-harmonic phonons in supercells (8-atom unit cell): 45 s on 4 vCPUs (AMD EPYC).", "Together these used 24 vCPU-hours."]}}